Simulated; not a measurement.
{"formula": "Ca2MgPt2Ga3", "space_group": "Cm", "property": "electric field gradients and quadrupole couplings", "method": {"name": "r²SCAN", "program": "dft", "known_error": "These runs use's own PAW data, which differ from the ground state's."}, "notes": ["The gradients are for atoms at rest. Vzz is the tensor's principal value of largest size. A coupling is the size of eQVzz/h, for the isotope's tabulated quadrupole moment Q (Stone, IAEA, INDC(NDS)-0833, 2021). A site's number counts its element's sites in the structure's order.", "Spin–orbit coupling is left out, which can move the gradients at and beside Pt. In our tests it moved some heavy elements' by next to nothing, and Bi's in Bi₂Se₃ by over half."], "caution": "Some of these results are doubtful; see the notes after them.", "structure": {"cell": {"a": 10.223, "b": 4.271, "c": 7.305, "beta": 90.82}, "sites": [["Ca", "2a", 0, 0, 0], ["Ca", "2a", 0.1338, 0, 0.5244], ["Mg", "2a", 0.4129, 0, 0.3214], ["Pt", "2a", 0.2794, 0, 0.0068], ["Pt", "2a", 0.8488, 0, 0.5305], ["Ga", "2a", 0.4165, 0, 0.7113], ["Ga", "2a", 0.7138, 0, 0.8295], ["Ga", "2a", 0.7248, 0, 0.2144]], "relaxed_in": "r²SCAN", "starting_structure": "a calculated one from the Open Quantum Materials Database"}, "values": {"sites": {"Ca1": {"Vzz_1e21_V_per_m2": 3.34, "asymmetry": 0.94, "isotope": "43Ca", "quadrupole_coupling_size_MHz": 3.3, "highest_NQR_line_MHz": 0.64}, "Ca2": {"Vzz_1e21_V_per_m2": 3.07, "asymmetry": 0.94, "isotope": "43Ca", "quadrupole_coupling_size_MHz": 3.03, "highest_NQR_line_MHz": 0.587}, "Mg": {"Vzz_1e21_V_per_m2": 1.78, "asymmetry": 0.44, "isotope": "25Mg", "quadrupole_coupling_size_MHz": 8.56, "highest_NQR_line_MHz": 2.48}, "Pt1": {"Vzz_1e21_V_per_m2": 20.5, "asymmetry": 0.63, "Vzz_axis": "towards a neighbouring Ca"}, "Pt2": {"Vzz_1e21_V_per_m2": 17.6, "asymmetry": 0.18, "Vzz_axis": "at 47° to its shortest bond (to Ga)"}, "Ga1": {"Vzz_1e21_V_per_m2": 6.92, "asymmetry": 0.27, "isotope": "69Ga", "quadrupole_coupling_size_MHz": 28.6, "highest_NQR_line_MHz": 14.5}, "Ga2": {"Vzz_1e21_V_per_m2": 6.21, "asymmetry": 0.53, "isotope": "69Ga", "quadrupole_coupling_size_MHz": 25.7, "highest_NQR_line_MHz": 13.4}, "Ga3": {"Vzz_1e21_V_per_m2": 4.02, "asymmetry": 0.08, "isotope": "69Ga", "quadrupole_coupling_size_MHz": 16.6, "highest_NQR_line_MHz": 8.33}}}, "ground_state": {"method": "r²SCAN", "program": "dft", "energy_above_hull_meV_per_atom": 23, "magnetic_order": "none"}, "notes_on_the_results": {"notes": ["By Löwdin's projections in the DFT code, Pt1's d orbitals hold 9.07 electrons, and dxy + dx²−y² − (dxz + dyz)/2 − dz² is −0.10, with z along the axis of Vzz; Pt2's d orbitals hold 9.13 electrons, and dxy + dx²−y² − (dxz + dyz)/2 − dz² is −0.04, with z along the axis of Vzz. These counts move charge from anions to cations, so they compare only between sites with like neighbours, and to about 0.03 electron. A positive imbalance makes Vzz more positive, but uneven p orbitals, which aren't counted, often outweigh it.", "The gradient at Pt1 and Pt2 is what is left of large parts that cancel.", "At Ca1, Ca2, Mg, Ga1, Ga2 and Ga3, a coarser mesh of k-points may change the gradient by up to a quarter, or by 0.04 × 10²¹ V/m² where it is small.", "We haven't compared a gradient at Pt1 and Pt2 with measurement, so the known error doesn't cover it.", "Where the asymmetry is near 1, Vzz's sign and axis say little."]}, "run_times": {"this_property": ["r²SCAN single point with electric field gradients (8 atoms, 2,560 k-points): 44 s on 16 vCPUs (Intel Xeon).", "r²SCAN single point with electric field gradients on a coarser k-mesh as a check (8 atoms, 1,344 k-points): 2.6 min on 4 vCPUs (Intel Xeon).", "r²SCAN single point (8 atoms, 576 k-points): 22 s on 16 vCPUs (AMD EPYC).", "Together these used 28 vCPU-minutes."]}}